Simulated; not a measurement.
{"formula": "SrCaZnN2", "space_group": "I4mm", "property": "band gap under pressure", "method": {"name": "r²SCAN, from cells of slightly less and more volume with the shape and atoms relaxed, at 0 K", "program": "dft", "known_error": "In our tests of r²SCAN on nine mostly stiff crystals without moments, the gap's dE/d ln V was on average 1.0 eV from the measured one and its dE/dP 7 meV per GPa, though a soft crystal's error per GPa can be many times that."}, "notes": ["The remaining notes are on the crystal's structure and ground state.", "The gap in r²SCAN is typically 20 to 30% too narrow, by our tests."], "caution": "Some of these results are doubtful; see the notes after them.", "values": {"gap_slope_with_pressure_meV_per_GPa": 11.9, "gap_slope_with_log_volume_eV": -0.91, "least_direct_gap_slope_with_log_volume_eV": -0.7, "hydrostatic_bulk_modulus_GPa": 76.9}, "structure": {"cell": {"a": 3.733, "c": 12.611}, "sites": [["Sr", "2a", 0, 0, 0], ["Ca", "2a", 0, 0, 0.322], ["Zn", "2a", 0, 0, 0.658], ["N", "2a", 0, 0, 0.5134], ["N", "2a", 0, 0, 0.802]], "relaxed_in": "r²SCAN", "starting_structure": "a calculated one from the Open Quantum Materials Database"}, "ground_state": {"method": "r²SCAN", "program": "dft", "energy_above_hull_meV_per_atom": 33, "band_gap_eV": 1.16, "magnetic_order": "none"}, "notes_on_the_results": {"notes": ["With 2% less and more volume (steps of 0.02 in ln V), and the shape and atoms relaxed, the pressure changes by +1.61 and −1.47 GPa, which is a bulk modulus of 76.9 GPa. Each 1% of volume changes a by 0.40% and c by 0.21%.", "The r²SCAN gap changes by +17 meV when squeezed and by −19 meV when stretched, so dE/d ln V is −0.91 eV and dE/dP is 11.9 meV per GPa.", "The least direct gap changes by +13 meV when squeezed and by −15 meV when stretched, so its dE/d ln V is −0.70 eV and its dE/dP is 9.1 meV per GPa.", "A slope of under 1 eV in the volume is within the method's error, so even its sign is unsure."]}, "run_times": {"this_property": ["r²SCAN relaxation in a fixed cell, 5 runs (5 atoms, 400 k-points): from 11 s (2 steps) to 21 s (5 steps) on 4 vCPUs (AMD EPYC), summing to 76 s.", "r²SCAN single point with band energies, 3 runs (5 atoms, 100 k-points, bands at 49 k-points): 7 s each on 4 vCPUs (AMD EPYC), summing to 21 s.", "Together these used 6.5 vCPU-minutes."]}}